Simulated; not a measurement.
{"formula": "ScZnAl2", "space_group": "P4/mmm", "property": "plasma frequency and Fermi velocity", "method": {"name": "r²SCAN", "program": "The DFT code and BoltzTraP2 26.3.1", "known_error": "In our tests on 28 metals, its plasma frequencies missed the measured ones by 13% in the median and were mostly too high, most of all in the magnets Fe and FeSn, at 1.7 and 2.6 times the measured."}, "notes": ["BoltzTraP2 interpolated the bands from 270 irreducible k-points. The sums over the Fermi surface are at 300 K, without spin–orbit coupling. The plasma frequency is Drude's, unscreened. All electrons are taken to have one mean free path λ, which isn't calculated. Correlations that make electrons heavier are left out."], "structure": {"cell": {"a": 4.07, "c": 4.049}, "sites": [["Sc", "1a", 0, 0, 0], ["Zn", "1c", 0.5, 0.5, 0], ["Al", "2e", 0, 0.5, 0.5]], "relaxed_in": "r²SCAN", "starting_structure": "a calculated one, made by putting other elements into a structure from the Materials Project or the Crystallography Open Database and relaxing it with the learned potential PET-OMat"}, "values": {"plasma_frequency_eV": 5.58, "rms_fermi_velocity_1e5_m_per_s": 8.27, "resistivity_times_mean_free_path_1e-16_ohm_m2": 13.8, "lowest_plasma_frequency_eV": 5.47, "highest_plasma_frequency_eV": 5.78, "resistivity_times_mean_free_path_along_best_axis_1e-16_ohm_m2": 12.6, "resistivity_times_mean_free_path_along_worst_axis_1e-16_ohm_m2": 14.4}, "ground_state": {"method": "r²SCAN", "program": "dft", "energy_above_hull_meV_per_atom": 3, "magnetic_order": "none"}, "notes_on_the_results": {"notes": ["The plasma frequency is 5.47 eV in the ab plane and 5.78 along c, with a root mean square of 5.58. On their own k-mesh, these sums have 0.29 states per eV and atom at the Fermi level.", "The resistivity times λ is 14.4 × 10⁻¹⁶ Ω m² in the ab plane and 12.6 along c, with a harmonic mean of 13.8."]}, "run_times": {"this_property": ["r²SCAN single point with band energies, 3 runs (4 atoms, 640 k-points): from 8 s (bands at 270 k-points) to 10 s (bands at 320 k-points) on 4 vCPUs (AMD EPYC), summing to 27 s.", "BoltzTraP2, band interpolation and Boltzmann transport, 2 runs (4 atoms, 3 bands): 7 s (270 irreducible k-points) and 8 s (115 irreducible k-points) on 4 vCPUs (Intel Xeon).", "Together these used 2.8 vCPU-minutes."]}}